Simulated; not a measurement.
{"formula": "TiCr2Pt9", "space_group": "P4/mmm", "property": "magnetic moments under pressure", "method": {"name": "r²SCAN, from cells of slightly less and more volume with the shape and atoms relaxed, at 0 K", "program": "dft", "known_error": "In our tests of r²SCAN on three strongly magnetic metals, the net moment's fall with pressure was within 12% of the measured one in two of them, but three times too small in YFe₂, and in 29 crystals whose d ln m/d ln V was 1 or more, another meta-GGA found no magnetic order in half, and typically differed by a factor of two in the rest."}, "notes": ["The values leave out spin–orbit coupling.", "The remaining notes are on the crystal's structure and ground state.", "r²SCAN can give a metal moments that are too large, or that the real one lacks, and can choose the wrong order."], "caution": "The crystal's structure or ground state is in some doubt; see the notes after the results.", "values": {"log_moment_slope_with_log_volume": 0.77, "hydrostatic_bulk_modulus_GPa": 242}, "structure": {"cell": {"a": 3.905, "c": 11.729}, "sites": [["Ti", "1a", 0, 0, 0], ["Cr", "2g", 0, 0, 0.3382], ["Pt", "1c", 0.5, 0.5, 0], ["Pt", "2e", 0, 0.5, 0.5], ["Pt", "2h", 0.5, 0.5, 0.3319], ["Pt", "4i", 0, 0.5, 0.1645]], "relaxed_in": "r²SCAN", "starting_structure": "a calculated one from the Alexandria database"}, "ground_state": {"method": "r²SCAN", "program": "dft", "energy_above_hull_meV_per_atom": 0, "magnetic_order": "ferromagnetic", "kind_of_order_is_decided_in_this_method": false}, "notes_on_the_results": {"notes": ["With 2% less and more volume (steps of 0.02 in ln V), and the shape and atoms relaxed, in the same magnetic order, the pressure changes by +5.11 and −4.59 GPa, which is a bulk modulus of 242 GPa. Each 1% of volume changes a by 0.33% and c by 0.34%.", "The integral of the spin density's size, which is 0.65 μB per atom, changes by −1.50% when squeezed and by +1.58% when stretched, so d ln m/d ln V is 0.77. The net moment changes by −0.016 and +0.013 μB per formula unit.", "The remaining notes are on the crystal's structure and ground state.", "The magnetic order is undecided, since the lowest states are too close to rank with confidence."]}, "run_times": {"this_property": ["r²SCAN relaxation in a fixed cell, 7 runs (12 atoms, 486 k-points, spin-polarised): from 13 s (1 step) to 45 s (4 steps) on 16 vCPUs, summing to 2.6 min."]}}